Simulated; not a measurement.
{"formula": "RbPdF4", "space_group": "C2/c", "property": "refractive index and optical absorption", "method": {"name": "r²SCAN by independent particles, moved to HSE06's gap, without excitons, local fields, phonons or spin–orbit coupling", "program": "dft", "known_error": "We have no test on magnets, and in our tests on 54 other crystals with direct gaps over 1.2 eV, it missed the refractive index measured below the gap by 3% on average."}, "notes": ["The onsets share the error of HSE06's gap. In our one test on a magnet of a 4d or 5d metal HSE06's gap was about 2 eV wider than the measured one, and in 44 magnetic insulators of 3d metals it missed by 0.7 eV on average.", "The remaining notes are on the crystal's structure and ground state.", "r²SCAN can choose the wrong magnetic order, or give one to a crystal that really has none."], "caution": "Some of these results are doubtful; see the notes after them.", "structure": {"cell": {"a": 13.933, "b": 5.624, "c": 5.376, "beta": 114.53}, "sites": [["Rb", "4e", 0, 0.2362, 0.25], ["Pd", "4c", 0.25, 0.25, 0], ["F", "8f", 0.1019, 0.3204, 0.8775], ["F", "8f", 0.2116, 0.0775, 0.6467]], "relaxed_in": "r²SCAN", "starting_structure": "a calculated one from the Alexandria database"}, "values": {"refractive_index_at_long_wavelengths": 1.82, "electronic_permittivity": 3.32, "refractive_index_at_589_nm": 1.97, "refractive_index_at_589_nm_by_polarisation": {"perpendicular to the bc plane": 1.77, "along c": 2.05, "along b": 2.06}, "birefringence_at_long_wavelengths": 0.138, "birefringence_at_589_nm": 0.287, "abbe_number": null, "onset_of_direct_absorption_at_1_per_μm_eV": 2.71, "onset_above_band_gap_eV": 0.25, "onset_of_direct_absorption_at_10_per_μm_eV": 2.77, "direct_absorption_at_589_nm_per_μm": 0, "efficiency_of_an_ideal_solar_cell_0.5_μm_thick_by_direct_absorption_percent": 7.8}, "ground_state": {"method": "r²SCAN", "program": "dft", "energy_above_hull_meV_per_atom": 35, "magnetic_order": "antiferromagnetic"}, "notes_on_the_results": {"notes": ["Every transition is moved up by 1.65 eV, which makes the least direct gap 2.70 eV, as in HSE06. The band gap in HSE06 is 2.45 eV, and without phonons nothing is absorbed between the two.", "The transition across r²SCAN's least direct gap is forbidden or nearly so: its Kane energy 2|p|²/m is under 0.01 eV. No transition at that point up to 3.0 eV higher has a mean Kane energy of 1 eV. But absorption is strong just above that gap, so the transition across the least direct gap doesn't describe the edge.", "The polarisations' onsets lie close together: their spread, from where one reaches 1 per μm to where all do, is 0.06 eV.", "Up to 10 eV, the mean ε₂, smoothed by 0.1 eV, has 5 peaks, of which the lowest in energy and the most prominent are 2.3 at 3.0 eV, 3.7 at 3.8 eV, 1.6 at 5.6 eV and 3.4 at 7.1 eV.", "The mean index rises by 0.2219 from 656 to 486 nm, for an Abbe number of 4.4, which doesn't count, since the crystal absorbs at or near those wavelengths.", "Sunlight (AM1.5G) offers 6.8 mA/cm² above the band gap of 2.45 eV, of which a film 500 nm thick on a mirror, with no reflection at its front, absorbs 3.9 by direct transitions. With only the radiative loss of a perfect absorber with that gap, a film's efficiency would be 7.8%. That is as uncertain as the absorption near the edge.", "The shift exceeds the gap that it corrects, so the strength of the absorption near the edge is uncertain. Where that absorption is strong, the index is uncertain too, even at long wavelengths. In a magnet one shift for all transitions is crude, and those within an ion's own shell, which colour many such crystals, are missing.", "The remaining notes are on the crystal's structure and ground state.", "Without a U, the gap in r²SCAN of a compound with moments on an open d shell can be several times too narrow."]}, "run_times": {"this_property": ["HSE06 single point with band energies (24 atoms, 18 k-points, bands at 6 k-points, spin-polarised): 1.8 min on 16 vCPUs (Intel Xeon).", "r²SCAN single point with independent-particle optics (24 atoms, 100 k-points, 50-point k-mesh for the optics, 209 bands, k·p interpolation between the k-points, spin-polarised): 1.9 min on 16 vCPUs (Intel Xeon).", "r²SCAN single point with independent-particle optics (24 atoms, 100 k-points, 1 k-point for the optics, 52 empty bands, spin-polarised): 90 s on 16 vCPUs (Intel Xeon).", "Together these used 83 vCPU-minutes."]}}